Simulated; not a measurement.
{"formula": "Cu6OF11", "space_group": "P1", "property": "band gap", "method": {"name": "HSE06, without phonons or spin–orbit coupling", "program": "dft", "known_error": "In our tests on nine magnetic oxides of copper, HSE06's gap was always wider than the measured one, by 1.4 eV on average."}, "notes": ["HSE06 can hold up moments and open a false gap in a compound of more than divalent copper that is really a metal.", "The remaining notes are on the crystal's structure and ground state.", "r²SCAN can choose the wrong magnetic order, or give one to a crystal that really has none."], "structure": {"cell": {"a": 5.538, "b": 5.896, "c": 6.949, "alpha": 76.39, "beta": 72.77, "gamma": 69.45}, "sites": [["Cu", "1a", 0, 0, 0], ["Cu", "1a", 0.0057, 0.0065, 0.5204], ["Cu", "1a", 0.3135, 0.3122, 0.6797], ["Cu", "1a", 0.3307, 0.3353, 0.1787], ["Cu", "1a", 0.6593, 0.6623, 0.8432], ["Cu", "1a", 0.6645, 0.668, 0.3471], ["O", "1a", 0.1118, 0.0803, 0.7198], ["F", "1a", 0.0163, 0.6051, 0.6823], ["F", "1a", 0.2363, 0.2649, 0.967], ["F", "1a", 0.3085, 0.7146, 0.0091], ["F", "1a", 0.3614, 0.9485, 0.3511], ["F", "1a", 0.4238, 0.4008, 0.3946], ["F", "1a", 0.5566, 0.5715, 0.6385], ["F", "1a", 0.6448, 0.0518, 0.6745], ["F", "1a", 0.6865, 0.2793, 0.0229], ["F", "1a", 0.7583, 0.7442, 0.0536], ["F", "1a", 0.9114, 0.927, 0.3027], ["F", "1a", 0.9723, 0.392, 0.3345]], "relaxed_in": "r²SCAN", "starting_structure": "a calculated one from the Materials Project"}, "values": {"band_gap_eV": 1.98, "gap_type": null, "least_direct_gap_eV": null}, "ground_state": {"method": "r²SCAN", "program": "dft", "energy_above_hull_meV_per_atom": 42, "band_gap_eV": 0.4, "magnetic_order": "antiferromagnetic"}, "notes_on_the_results": {"notes": ["Whether the gap is direct is left open, since the calculated cell, of 36 atoms, is nearly 6 copies of a smaller one, whose bands it folds together.", "The remaining notes are on the crystal's structure and ground state.", "Against the structure on which the magnetic orders were first compared, the lowest one's relaxation shifts atoms by up to 0.15 Å."]}, "run_times": {"this_property": ["HSE06 single point with band energies (36 atoms, 24 k-points, bands at 5 k-points, spin-polarised): 2.0 min on 32 vCPUs (AMD EPYC)."]}}